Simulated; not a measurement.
{"formula": "CsAuI3", "space_group": "I4/mmm", "property": "relaxed structure and ground state", "method": {"name": "vdW-DF2", "program": "VASP 6.6.1", "in_general": "The crystal is relaxed with density functional theory in VASP, a plane-wave PAW code, using vdW-DF2, a nonlocal van der Waals functional, with spin. DFT starts from a learned potential's guess (PET-MAD or PET-OMat) where that lies near the starting structure, and from the starting structure too where the guess goes far. A few collinear magnetic orders are tried wherever a moment survives, and the relaxation keeps the starting symmetry unless such an order lowers it. All this is at 0 K, for perfectly ordered crystals, without zero-point energy, spin–orbit coupling or a Hubbard U. VASP gives the energies, forces and stresses, and our own optimiser moves the atoms and the cell, with the stress corrected for the finite cutoff.", "caveats": ["Spin–orbit coupling, which is left out, may narrow this gap. In our tests on 207 iodides, pooled over methods from PBE and r²SCAN to hybrids and G₀W₀, it took 0.2 eV off the gap in the median, and up to 0.5."]}, "values": {"volume_Å3_per_atom": 46.79, "density_g_per_cm3": 5.04, "formation_energy_eV_per_atom": -0.789, "band_gap_eV": 0.55, "least_direct_gap_eV": 0.56, "magnetic_order": "none"}, "structure": {"cell": {"a": 8.643, "c": 12.527}, "sites": [["Cs", "4d", 0, 0.5, 0.25], ["Au", "2a", 0, 0, 0], ["Au", "2b", 0, 0, 0.5], ["I", "4e", 0, 0, 0.216], ["I", "8h", 0.2716, 0.2716, 0]], "relaxed_in": "vdW-DF2", "starting_structure": "a measured one from the Crystallography Open Database", "before_relaxation": {"space_group": "I4/mmm", "cell": {"a": 8.284, "c": 12.092}, "sites": [["Cs", "4d", 0, 0.5, 0.25], ["Au", "2a", 0, 0, 0], ["Au", "2b", 0, 0, 0.5], ["I", "4e", 0, 0, 0.2139], ["I", "8h", 0.2742, 0.2742, 0]]}}, "measured": ["Measured at 297 K: a = 8.284 Å and c = 12.092 Å (Matsushita et al., Acta Crystallographica C, 1997; COD 2006239). The relaxed volume is 12.8% larger. In the measured cell, the relaxed fractional coordinates put every atom within 0.03 Å of its measured place."], "notes_on_the_results": {"notes": ["Relaxed CsAuI₃: space group I4/mmm, 10 atoms in the primitive cell, 46.79 Å³ per atom, 5.04 g/cm³", "Neighbours: Cs has 12 I (4 at 4.34 and 8 at 4.38 Å) [CsI₁₂ cuboctahedron]. Au1 has 6 I (2 at 2.71 and 4 at 3.32 Å, the nearest two 180° apart). Au2 has 6 I (4 at 2.79 and 2 at 3.56 Å) [AuI₄ square]. I1 has 2 Au at 2.71 and 3.56 Å (180° apart) and 4 Cs at 4.34 Å. I2 has 2 Au at 2.79 and 3.32 Å (180° apart) and 4 Cs at 4.38 Å.", "Formation energy: −0.789 eV per atom, from bcc Cs (space group Im-3m), fcc Au (space group Fm-3m) and solid I₂ (space group Cmce).", "Magnetism: no moments survive from a start with parallel spins.", "Band gap (vdW-DF2): 0.55 eV, indirect, from a point near k = (0.43, 0, 0.07) to a point near k = (0.5, 0, 0.03). At their nearest, the two edges' k-points lie 0.05 Å⁻¹ apart. The least direct gap is 0.56 eV, at a point near k = (0.45, 0, 0.03). Spin–orbit coupling, which is left out, may narrow this gap. In our tests on 207 iodides, pooled over methods from PBE and r²SCAN to hybrids and G₀W₀, it took 0.2 eV off the gap in the median, and up to 0.5. Here k is in the reciprocal axes of the conventional cell."]}, "run_times": {"this_calculation": ["VASP, vdW-DF2 single point, 2 runs (10 atoms): 65 s (16 k-points, spin-polarised, light settings) and 84 s (4×4×4 k-mesh) on 16 vCPUs (AMD EPYC).", "The learned potential PET-OMat, finite-difference Hessian to precondition DFT's relaxation, 2 runs (10 atoms): 7 to 8 s each on 4 vCPUs (Intel Xeon).", "VASP, vdW-DF2 relaxation, 2 runs (10 atoms): 2.7 min (75 k-points, 3 steps) and 4.5 min (3×3×3 k-mesh, 5 steps) on 16 vCPUs (AMD EPYC).", "VASP, vdW-DF2 single point with band energies (10 atoms, 75 k-points, bands at 79 k-points): 3.0 min on 16 vCPUs (AMD EPYC).", "Together these used 3.4 vCPU-hours."]}}